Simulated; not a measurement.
{"film": "amorphous In–Ga–Mg oxide (In:Ga:Mg = 1:1:1)", "atoms_in_a_cell": {"In": 22, "Ga": 22, "Mg": 22, "O": 88}, "method": "Plane-wave PAW calculations in our DFT code, on periodic amorphous cells of 52 to 72 metal atoms, which a learned potential quenched and r²SCAN relaxed. The other methods are single points there, and the nuclei are at rest. DD-PBE0 has 1/ε∞ of exact exchange, and HISS is a double range-separated hybrid. DD-RSH-CAM has Thomas and Fermi's range here, counting any filled outer d shells, which isn't fitted to ε(q) as the published method's is. In the gaps that share is 0.3 and that range 1.25 Å⁻¹, while for ε∞ DD-PBE0's share is 1.11 over r²SCAN's ε∞ of the cell. The structures are from the one k-point (¼, ¼, ¼), and the levels and masses from a 2×2×2 mesh that includes Γ. Permittivities are by perturbation theory, with the field on a shifted 2×2×2 mesh in r²SCAN, and at that one k-point in DD-PBE0, which lowered a hybrid's ε∞ by 1% in a cell of InGaZnO₄. The middle of the smooth cutoff is at 540 eV, or 510 in the hybrids and 570 in TASK, and the ageing's trials were at 330.", "film's_making": "The film is modelled by 6 cubic and periodic cells of 154 atoms, with no surface and no hydrogen of their own. They're fully oxidised (In at +3, Ga at +3, Mg at +2), so no cation dopes them, and they have no carriers. A learned potential cooled each from a melt, at 30 K/ps from 1,900 to 700 K, at no pressure. Its cations began mixed at random, and cells so small can't show whether they would separate. r²SCAN relaxed the cells to zero pressure, though a cube keeps a shear stress, mostly of 1 to 2 GPa, and aged them: it put a vacancy (neutral, and +2) or a proton at each O, or a hydride beside each metal atom, relaxed, undid that and relaxed again, and kept forms that were over 0.04 eV lower with no O–O or metal–metal bond. A wider search can still find lower ones. A sputtered or ALD film isn't made so, and its structure may differ.", "definitions": "The gap is from the highest filled level to the lowest empty one. The former is a localised tail state, so it isn't a Tauc gap. An edge's zero is the electrostatic potential within 0.5 Å of the O nuclei, less the free atom's, as a mean. It depends on the PAW datasets, so only changes between films in one method mean anything. Those aren't band offsets, since the zero moves with O's neighbours, as a core level does. The mass is the mean of three at the conduction band's minimum, with no carriers. The ions' part is harmonic and at fixed strain, and one soft mode can raise it greatly, so a film's is its cells' median. A metal atom is bonded to each O within 2.65 Å for In, 2.4 Å for Ga and 2.65 Å for Mg. The number of atoms that a state is spread over is the inverse of the sum of their shares' squares. Bragg strength is the mean of the three largest |⟨exp(ik·r)⟩|², and crystal-like atoms are counted by Steinhardt's q₆, each for the more ordered of the cations and the anions. A cell that passed 0.35 or 25% was dropped.", "known_errors": "The following tests are of the same methods in amorphous In–Ga–Zn oxides, and not in this film. In one cell of InGaZnO₄, Γ alone gave gaps within 0.05 eV (1.1%) of this mesh's in r²SCAN, TASK, HSE06, PBE0, DD-RSH-CAM and G₀W₀, and finer meshes raised r²SCAN's ε∞ by 0.4%. G₀W₀'s gap there, at Γ, was 21% wider from HSE06 than from r²SCAN. Before any ageing, eight cells of InGaZnO₄ that were three times as large had mean gaps at Γ 11 ± 4% narrower in r²SCAN and 7 ± 2% in HSE06 than eight of 168 atoms (with standard errors). So the gap isn't converged in size, probably since a larger cell holds a deeper tail state. In r²SCAN those cells were 1.3 ± 0.8% denser, and their mean bonds 0.1 to 0.2% longer. For ten cells drawn at random across the films, r²SCAN in VASP (at 600 eV, with its own PAW datasets) gave gaps at Γ 1.2 to 2.7% narrower than our DFT code's, and pressures of 0.8 to 1.1 GPa, which our DFT code's stiffnesses turn into 0.8 to 1.2% more volume. With harder datasets, at 750 eV and Γ alone, one of them had −0.6 GPa.", "lab_check": "Measured amorphous oxides with Sn, Si or Mg were compared with the nearest of our films, or with a mean of two. Films with W, Al, Hf or any other added cation weren't checked, nor were any masses, edges or permittivities. Four densities, of In–Si and In–Sn oxides, were 7.2% off in r²SCAN (root mean square), and their changes by 60% of the measured ones, which misses our bars of 5 and 50%. In–Si's three were 5 to 9% too high and In–Sn's 4% too low, but they were measured in different ways. With no bar set, ours were 16 and 21% denser than an ALD Sn–Zn oxide and SnO₂ from solution. The peaks of nine In–O, Sn–O and Zn–O bond lengths were 0.8% off (root mean square), within our bar of 2%. Against six measured gaps of oxides with Sn or Mg, HSE06's were 17 to 45% too narrow (31% on average), which misses our bar of 15%, r²SCAN's 63% and TASK's 36%, while DD-RSH-CAM's were on average 18% too wide. HISS's and DD-PBE0's were 12 and 15% off, either way (root mean squares). No method gave the changes from film to film better than guessing none, though the papers' ways of reading a gap differ by about as much as their films do. A measured gap is an extrapolated onset, which leaves out the tail states that set these.", "cell": 6, "structure_in_r²SCAN": {"cube's_side_Å": 12.4219, "positions_Å": ["In 1.678 11.343 6.085", "In 4.911 6.534 5.939", "In 4.938 2.158 10.877", "In 1.696 3.707 9.445", "In 7.829 8.761 4.493", "In 9.746 2.466 5.798", "In 2.640 5.009 12.215", "In 3.083 9.233 8.105", "In 4.078 0.915 4.563", "In 11.644 3.297 12.266", "In 6.752 11.201 11.948", "In 0.099 1.309 3.238", "In 1.216 6.299 6.931", "In 7.263 0.125 5.749", "In 11.086 10.355 2.561", "In 0.555 10.438 12.144", "In 5.839 7.808 9.287", "In 1.607 1.173 0.071", "In 10.489 3.951 3.333", "In 7.330 5.811 3.337", "In 10.767 12.190 7.236", "In 5.153 0.932 1.354", "Ga 0.740 11.599 9.390", "Ga 2.237 11.290 2.739", "Ga 9.085 5.853 11.458", "Ga 7.282 2.277 3.537", "Ga 9.059 11.085 10.032", "Ga 4.525 8.488 11.863", "Ga 5.067 4.060 8.510", "Ga 9.103 7.328 8.413", "Ga 8.317 3.640 0.888", "Ga 5.863 11.736 8.823", "Ga 10.725 5.804 6.400", "Ga 5.598 3.539 5.672", "Ga 2.734 2.934 3.042", "Ga 12.093 7.388 3.891", "Ga 12.010 6.978 12.336", "Ga 7.634 2.162 8.407", "Ga 2.811 3.662 6.341", "Ga 7.500 10.896 2.479", "Ga 10.975 2.014 9.191", "Ga 2.667 5.711 4.232", "Ga 4.697 7.026 1.958", "Ga 11.255 8.796 9.680", "Mg 9.801 6.728 1.810", "Mg 0.556 5.140 2.326", "Mg 5.916 5.422 11.396", "Mg 9.430 0.224 3.701", "Mg 11.350 5.428 9.626", "Mg 1.929 7.795 1.473", "Mg 5.286 3.927 1.605", "Mg 7.865 4.963 6.245", "Mg 4.812 10.167 2.367", "Mg 0.165 3.157 6.413", "Mg 11.104 9.075 6.139", "Mg 1.538 7.744 10.411", "Mg 3.632 11.768 10.973", "Mg 8.352 1.546 11.298", "Mg 9.727 9.173 0.072", "Mg 3.372 6.397 9.026", "Mg 7.219 8.075 0.816", "Mg 8.120 9.878 7.331", "Mg 2.767 8.447 4.348", "Mg 3.518 1.319 7.979", "Mg 4.784 10.619 6.305", "Mg 10.524 0.229 0.432", "O 5.972 5.728 1.753", "O 2.613 2.355 4.794", "O 7.445 0.285 3.505", "O 6.056 11.553 1.454", "O 8.033 3.011 6.848", "O 7.145 10.983 9.936", "O 6.827 6.867 5.112", "O 9.516 2.438 0.215", "O 8.252 7.589 2.745", "O 2.506 4.677 2.614", "O 2.008 5.673 10.332", "O 9.141 2.294 3.713", "O 9.803 9.473 10.573", "O 1.261 12.027 4.143", "O 7.622 8.358 8.484", "O 3.045 9.725 5.872", "O 9.387 0.341 5.708", "O 9.188 9.120 5.909", "O 10.698 8.255 8.058", "O 1.693 2.503 7.549", "O 3.523 6.936 0.513", "O 6.000 4.893 6.988", "O 5.334 8.603 1.262", "O 3.720 0.940 12.245", "O 6.468 1.077 11.886", "O 1.403 7.059 3.312", "O 1.221 8.518 12.247", "O 11.880 7.129 5.746", "O 11.050 10.687 0.513", "O 2.822 9.513 2.657", "O 9.079 6.225 6.993", "O 0.951 6.014 0.682", "O 9.151 10.646 3.282", "O 11.966 7.229 10.471", "O 1.764 1.720 2.126", "O 2.049 11.234 8.177", "O 3.741 12.373 6.337", "O 11.113 2.025 7.327", "O 4.484 2.453 2.630", "O 11.712 2.501 4.718", "O 11.698 0.254 9.153", "O 5.142 5.618 9.583", "O 9.130 1.914 9.509", "O 4.108 7.046 3.651", "O 11.812 9.178 4.039", "O 1.340 11.642 1.216", "O 6.835 0.569 7.798", "O 11.978 3.438 1.987", "O 0.220 9.932 10.032", "O 4.457 2.816 7.009", "O 1.518 3.247 11.746", "O 3.664 2.987 9.484", "O 8.925 4.860 2.153", "O 6.712 10.650 6.181", "O 4.943 10.237 8.248", "O 6.372 3.010 9.438", "O 4.739 10.347 11.657", "O 11.272 5.989 3.047", "O 1.681 11.947 10.953", "O 6.366 9.854 3.531", "O 9.042 12.163 11.528", "O 10.838 5.307 12.031", "O 3.598 8.186 10.210", "O 7.970 9.936 0.765", "O 11.134 8.054 1.135", "O 11.844 3.456 9.945", "O 2.758 4.975 7.785", "O 5.995 1.773 4.968", "O 6.990 4.050 4.431", "O 7.718 4.651 11.861", "O 2.745 6.969 5.668", "O 4.513 0.366 9.527", "O 9.915 4.560 5.280", "O 4.117 4.635 5.071", "O 12.094 10.817 6.514", "O 10.981 0.133 2.524", "O 6.102 7.507 11.379", "O 11.941 5.100 7.638", "O 6.900 2.780 1.772", "O 4.526 7.586 7.689", "O 1.357 4.648 5.416", "O 4.616 4.058 12.196", "O 8.840 7.294 0.086", "O 11.989 1.251 12.143", "O 3.967 12.020 2.958", "O 9.451 6.039 9.692", "O 1.686 7.728 8.401", "O 9.318 11.151 8.240"], "greatest_shear_stress_from_being_held_cubic_GPa": 1.2}, "network_in_r²SCAN": {"percent_of_atoms_by_their_number_of_bonds": {"In": {"4": 5, "5": 45, "6": 50}, "Ga": {"4": 64, "5": 27, "6": 9}, "Mg": {"4": 27, "5": 59, "6": 14}, "O": {"3": 33, "4": 65, "5": 2}}, "bonds'_quartiles_Å": {"In–O": [2.092, 2.158, 2.248], "Ga–O": [1.846, 1.874, 1.932], "Mg–O": [1.986, 2.037, 2.115]}, "percent_of_linked_polyhedra_that_share": {"a corner": 74, "an edge": 24, "a face": 2}, "radius_of_a_cell's_widest_void_to_the_nuclei_Å": 2.4, "Bragg_strength": 0.17, "percent_of_crystal-like_atoms": 4, "mean_Bader_charges_e": {"In": 1.92, "Ga": 1.93, "Mg": 1.75, "O": -1.4}}, "edge_states_in_HSE06": {"highest_filled": {"atoms_that_it_is_spread_over": 2, "percent_on": {"In": 2, "Ga": 1, "Mg": 2, "O": 95}}, "lowest_empty": {"atoms_that_it_is_spread_over": 123, "percent_on": {"In": 25, "Ga": 12, "Mg": 10, "O": 53}}}, "warnings_on_these_values": ["DD-PBE0's ε∞: coarse_field_mesh"], "values": {"gap, in eV": {"r²SCAN": 1.78, "TASK": 2.82, "HSE06": 2.81, "HISS": 3.75, "DD-PBE0": 3.99, "DD-RSH-CAM": 4.7}, "valence edge against a reference at the O atoms, in eV": {"r²SCAN": -10.43, "TASK": -10.97, "HSE06": -11.19, "HISS": -12.25, "DD-PBE0": -11.96, "DD-RSH-CAM": -12.69}, "conduction edge against a reference at the O atoms, in eV": {"r²SCAN": -8.65, "TASK": -8.15, "HSE06": -8.38, "HISS": -8.5, "DD-PBE0": -7.97, "DD-RSH-CAM": -8.0}, "electron's effective mass, in m₀": {"r²SCAN": 0.287, "TASK": 0.358, "HSE06": 0.302}, "optical permittivity ε∞": {"r²SCAN": 3.68, "DD-PBE0": 3.34}, "ions' part of the static permittivity": {"r²SCAN": 8.7}, "density, in g/cm³": {"r²SCAN": 5.2}, "mean In–O bond, in Å": {"r²SCAN": 2.188}, "mean Ga–O bond, in Å": {"r²SCAN": 1.9}, "mean Mg–O bond, in Å": {"r²SCAN": 2.069}, "mean number of bonds of In": {"r²SCAN": 5.45}, "mean number of bonds of Ga": {"r²SCAN": 4.45}, "mean number of bonds of Mg": {"r²SCAN": 4.86}, "mean number of bonds of O": {"r²SCAN": 3.69}}, "ageing_in_r²SCAN": {"trials": 720, "distinct_lower_forms_found,_summed_over_their_rounds": 2, "lower_forms_taken": 2, "each_cell's_fall_in_energy_eV": [0.21], "like_trials_afterwards_at_random_sites": 24, "falls_of_over_0.04_eV_in_those": []}, "note_on_the_runs": "A run of the ageing, or of its test, holds up to about 50 relaxations, of which only the longest gives the steps and atoms below. A figure in a warning there is one run's.", "run_times": ["anneals by molecular dynamics, and relaxations with a learned potential, and not DFT, 3 runs (154 atoms): 44 to 346 s each on one shared H100.", "r²SCAN relaxation of the atoms and the volume, in our DFT code, 3 runs (154 atoms): 52 to 128 s each on 16 vCPUs (AMD EPYC, Intel Xeon).", "rough r²SCAN relaxations that age the cell, in our DFT code, 241 runs (153 to 155 atoms): 83 to 2,302 s each on 8 vCPUs (AMD EPYC, Intel Xeon).", "r²SCAN relaxations of the ageing's lower forms, in our DFT code, 2 runs (154 atoms): 29 to 171 s each on 16 vCPUs (AMD EPYC, Intel Xeon).", "permittivities by perturbation theory, in r²SCAN and then DD-PBE0, in our DFT code (154 atoms): 81 s on one H100.", "single points in r²SCAN, TASK, HSE06, HISS, DD-PBE0, DD-RSH-CAM, with the search for lower states, in our DFT code (154 atoms): 150 s on one H100.", "effective masses by perturbation theory, in r²SCAN, TASK and HSE06, in our DFT code (154 atoms): 22 s on one H100.", "r²SCAN relaxations that test the cell's ageing, in our DFT code (153 atoms): 2,302 s on 16 vCPUs (AMD EPYC)."]}